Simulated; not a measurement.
{"formula": "Ba2PdTiO6", "space_group": "Fm-3m", "property": "Seebeck coefficient against doping and temperature", "of": {"carriers": "electrons"}, "method": {"name": "Boltzmann equation at a constant relaxation time, on HSE06's bands with spin–orbit coupling, as our own script fitted them to its levels and r²SCAN's", "program": "The DFT code and BoltzTraP2 26.3.1", "known_error": "In our tests on 16 doped crystals with gaps under 1 eV in r²SCAN, it missed 66 measured coefficients by 20 μV/K in the median, and nine in ten by under 70."}, "notes": ["BoltzTraP2 interpolated the bands from 153 k-points that symmetry leaves distinct, and misses further points near the edges by about 1 meV.", "Each mass is that of one parabolic band with as many electrons and the same conductivity or Seebeck coefficient.", "While one sign of carrier conducts, the coefficient depends on how the relaxation time changes with energy, and not on its length. The second set of values has scattering in proportion to the density of states, which in doped crystals missed measurements by more, nearly always falling short, and sometimes had the wrong sign.", "The highest power factor is sought among the dopings of 10¹⁷ to 10²¹ per cm³ that give the coefficient the carriers' own sign, and leave the Fermi level within 0.5 eV of the gap.", "Doping only moves the Fermi level in the static crystal's bands, which is crude at 10²¹ per cm³. Phonon drag and polarons are left out, and whether the crystal can be so doped or so heated isn't calculated."], "caution": "The crystal's structure or ground state is in some doubt; see the notes after the results.", "structure": {"cell": {"a": 8.004}, "sites": [["Ba", "8c", 0.25, 0.25, 0.25], ["Pd", "4a", 0, 0, 0], ["Ti", "4b", 0.5, 0.5, 0.5], ["O", "24e", 0.2534, 0, 0]], "relaxed_in": "r²SCAN", "starting_structure": "a calculated one from the Alexandria database"}, "values": {"net_doping_per_cm3": [1e+18, 1e+19, 1e+20, 1e+21], "seebeck_coefficient_microvolt_per_K": {"300 K": [-619, -421, -223, -49], "600 K": [-678, -480, -281, -92], "900 K": [-713, -515, -317, -124]}, "seebeck_coefficient_with_scattering_by_density_of_states_microvolt_per_K": {"300 K": [-607, -409, -214, -42], "600 K": [-667, -468, -270, -78], "900 K": [-698, -499, -301, -103]}, "conductivity_over_relaxation_time_1e18_per_ohm_m_s": {"300 K": [0.074, 0.74, 7.3, 64], "600 K": [0.069, 0.69, 6.8, 61], "900 K": [0.064, 0.63, 6.3, 57]}, "fermi_level_above_the_conduction_band_bottom_eV": {"300 K": [-0.13, -0.07, 0.0, 0.14], "600 K": [-0.3, -0.18, -0.06, 0.13], "900 K": [-0.49, -0.31, -0.13, 0.11]}, "conductivity_mass_in_electron_masses": {"300 K": [0.38, 0.38, 0.38, 0.44], "600 K": [0.41, 0.41, 0.41, 0.46], "900 K": [0.44, 0.44, 0.45, 0.49]}, "seebeck_mass_in_electron_masses": {"300 K": [2.6, 2.6, 2.5, 1.7], "600 K": [2.1, 2.1, 2.0, 1.6], "900 K": [1.8, 1.8, 1.8, 1.6]}, "highest_power_factor_over_relaxation_time_1e10_W_per_m_K2_s": {"300 K": 39, "600 K": 71, "900 K": 98}, "doping_at_that_power_factor_per_cm3": {"300 K": 2e+20, "600 K": 4e+20, "900 K": 5e+20}, "seebeck_coefficient_at_that_power_factor_microvolt_per_K": {"300 K": -171, "600 K": -174, "900 K": -176}, "gap_of_these_bands_eV": 2.05}, "ground_state": {"method": "r²SCAN", "program": "dft", "energy_above_hull_meV_per_atom": 41, "magnetic_order": "none"}, "notes_on_the_results": {"notes": ["The bands are r²SCAN's, corrected by a fit to HSE06's own levels at 72 k-points. Near the edges the fit misses a point that is left out of it by about 8 meV, on average.", "The bands have a gap of 2.05 eV, against a gap of 0.83 eV in r²SCAN with spin–orbit coupling.", "Within 0.3 eV of their bottom, the conduction bands have minima at Γ (one valley, shared by 2 bands). Near the valence band's top the fit misses one of HSE06's own levels by 36 meV.", "The remaining notes are on the crystal's structure and ground state.", "In our tests on compounds of Rh, Ir, Pd, Pt or Au with oxygen or a halogen, so narrow a gap in r²SCAN was typically 45 to 65% narrower than HSE06's, which may itself be too wide."]}, "run_times": {"this_property": ["r²SCAN+SOC single point with band energies, 3 runs (10 atoms, 5×5×5 k-mesh): from 6 s (bands at 74 k-points) to 14 s (bands at 101 k-points) on 16 vCPUs, summing to 31 s.", "r²SCAN+SOC single point with band energies, 2 runs (10 atoms, 5×5×5 k-mesh): 20 s (bands at 4 k-points) and 27 s (bands at 16 k-points) on 4 vCPUs (Intel Xeon).", "Gaussian-process model of a hybrid's correction to the bands, 4 runs: 1 to 2 s each on 4 vCPUs (AMD EPYC), summing to 5 s.", "HSE06+SOC single point with band energies, 3 runs (10 atoms, 3×3×3 k-mesh, light settings): from 43 s (bands at 20 k-points) to 94 s (bands at 28 k-points) on 16 vCPUs (Intel Xeon), summing to 3.2 min.", "BoltzTraP2, band interpolation and Boltzmann transport (10 atoms, 11 bands, 153 irreducible k-points): 10 s on 4 vCPUs (AMD EPYC).", "BoltzTraP2, band interpolation and search for valleys (10 atoms, 11 bands, 153 irreducible k-points): 12 s on 4 vCPUs (AMD EPYC).", "Together these used 65 vCPU-minutes."]}}